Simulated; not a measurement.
{"formula": "Ca2BN2Cl", "space_group": "Pnma", "property": "band gap", "method": {"name": "HSE06, without phonons or spin–orbit coupling, but for the values that name the coupling", "program": "dft", "known_error": "In our tests on ten ionic halides to which it gave 4 to 6 eV, HSE06 was 1.1 to 2.6 eV narrower than the measured band gap."}, "notes": ["Coordinates of k are in the reciprocal axes of the conventional cell."], "structure": {"cell": {"a": 11.639, "b": 3.889, "c": 8.989}, "sites": [["Ca", "4c", 0.0898, 0.25, 0.1091], ["Ca", "4c", 0.17, 0.25, 0.5502], ["B", "4c", 0.3346, 0.25, 0.3185], ["N", "4c", 0.2871, 0.25, 0.1837], ["N", "4c", 0.3775, 0.25, 0.4575], ["Cl", "4c", 0.4387, 0.25, 0.8471]], "relaxed_in": "r²SCAN", "starting_structure": "a measured one from the Crystallography Open Database"}, "values": {"band_gap_eV": 4.56, "gap_type": "indirect", "valence_top_at": "zone-boundary point k = (0, 0.5, 0.5)", "conduction_bottom_at": "Γ", "least_direct_gap_eV": 4.6, "least_direct_gap_at": "Γ", "band_gap_with_spin_orbit_eV": 4.56}, "measured": ["Measured: band gap 3.99 eV (powder, diffuse reflectance)."], "ground_state": {"method": "r²SCAN", "program": "dft", "energy_above_hull_meV_per_atom": 0, "band_gap_eV": 3.89, "magnetic_order": "none"}, "notes_on_the_results": {"notes": ["Spin–orbit coupling doesn't change the gap in r²SCAN on this structure, and so is taken not to change HSE06's."]}, "run_times": {"this_property": ["HSE06 single point with band energies (24 atoms, 20 k-points, bands at 7 k-points): 74 s on 16 vCPUs (Intel Xeon).", "r²SCAN+SOC single point with band energies (24 atoms, 24 k-points, with a search for the band edges over many further k-points): 47 s on 16 vCPUs (AMD EPYC).", "Together these used 32 vCPU-minutes.", "Of these, the runs added for a study of the band edges with spin–orbit coupling (methods run: r²SCAN+SOC) used 13 vCPU-minutes.", "A calculation may also rest on runs that weren't added for it."]}}